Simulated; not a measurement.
{"formula": "Na2PtS2", "space_group": "Cmc2_1", "property": "electric field gradients and quadrupole couplings", "method": {"name": "r²SCAN", "program": "dft", "known_error": "In our tests on 74 crystals, 83 quadrupole couplings of various elements lay typically 10% from the measured ones, and within 25% four times in five, though small ones can be far off."}, "notes": ["The gradients are for atoms at rest. Vzz is the tensor's principal value of largest size. A coupling is the size of eQVzz/h, for the isotope's tabulated quadrupole moment Q (Stone, IAEA, INDC(NDS)-0833, 2021). A site's number counts its element's sites in the structure's order.", "Spin–orbit coupling is left out, which can move the gradients at and beside Pt. In our tests it moved some heavy elements' by next to nothing, and Bi's in Bi₂Se₃ by over half.", "The remaining notes are on the crystal's structure and ground state.", "The gap in r²SCAN is typically 20 to 30% too narrow, by our tests."], "caution": "Some of these results are doubtful; see the notes after them.", "structure": {"cell": {"a": 3.56, "b": 10.368, "c": 10.844}, "sites": [["Na", "4a", 0, 0.0676, 0], ["Na", "4a", 0, 0.3282, 0.2156], ["Pt", "4a", 0, 0.3647, 0.8772], ["S", "4a", 0, 0.0506, 0.2593], ["S", "4a", 0, 0.2198, 0.4955]], "relaxed_in": "r²SCAN", "starting_structure": "a calculated one from the Materials Project"}, "values": {"sites": {"Na1": {"Vzz_1e21_V_per_m2": -0.56, "asymmetry": 0.92, "Vzz_axis": "at 42° to its shortest bond (to S)", "isotope": "23Na", "quadrupole_coupling_size_MHz": 1.42, "highest_NQR_line_MHz": 0.802}, "Na2": {"Vzz_1e21_V_per_m2": -0.31, "asymmetry": 0.88, "Vzz_axis": "along b (towards a neighbouring S)", "isotope": "23Na", "quadrupole_coupling_size_MHz": 0.777, "highest_NQR_line_MHz": 0.436}, "Pt": {"Vzz_1e21_V_per_m2": null}, "S1": {"Vzz_1e21_V_per_m2": -10.3, "asymmetry": 0.55, "isotope": "33S", "quadrupole_coupling_size_MHz": 17.2, "highest_NQR_line_MHz": 9.03}, "S2": {"Vzz_1e21_V_per_m2": -9.77, "asymmetry": 0.56, "isotope": "33S", "quadrupole_coupling_size_MHz": 16.4, "highest_NQR_line_MHz": 8.62}}}, "ground_state": {"method": "r²SCAN", "program": "dft", "energy_above_hull_meV_per_atom": 0, "magnetic_order": "none"}, "notes_on_the_results": {"notes": ["In 10²¹ V/m², Vzz comes out as +12.2 (asymmetry 0.80) at Pt. That isn't given as a value, since it's what is left of large parts that cancel, on which our codes have disagreed.", "Where the asymmetry is near 1, Vzz's sign and axis say little."]}, "run_times": {"this_property": ["r²SCAN single point with electric field gradients (10 atoms, 192 k-points): 19 s on 4 vCPUs (AMD EPYC)."]}}